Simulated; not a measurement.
{"formula": "SrGa4O7", "space_group": "Pmn2_1", "property": "Seebeck coefficient against doping and temperature", "of": {"carriers": "electrons"}, "method": {"name": "Boltzmann equation at a constant relaxation time, on HSE06's bands with spin–orbit coupling, as our own script fitted them to its levels and r²SCAN's", "program": "The DFT code and BoltzTraP2 26.3.1", "known_error": "In our only tests with gaps over 1 eV in r²SCAN, on three oxides and TiCoSb, whose gaps reach 2.2 eV, it fell short of all 14 measured coefficients, typically by a third. Our checks add no k-points between the lines that a note describes, so a value can occasionally be off by several times what they show, above all where many bands cross near an edge, as in a supercell."}, "notes": ["Each mass is that of one parabolic band with as many electrons and the same conductivity or Seebeck coefficient.", "The values without an axis are for grains of all orientations side by side.", "While one sign of carrier conducts, the coefficient depends on how the relaxation time changes with energy, and not on its length. The second set of values has scattering in proportion to the density of states, which in doped crystals missed measurements by more, nearly always falling short, and sometimes had the wrong sign.", "The highest power factor is sought among the dopings of 10¹⁷ to 10²¹ per cm³ that give the coefficient the carriers' own sign, and leave the Fermi level within 0.5 eV of the gap.", "Doping only moves the Fermi level in the static crystal's bands, which is crude at 10²¹ per cm³. Phonon drag and polarons are left out, and whether the crystal can be so doped or so heated isn't calculated.", "The remaining notes are on the crystal's structure and ground state.", "The gap in r²SCAN is typically 20 to 30% too narrow, by our tests."], "caution": "Some of these results are doubtful; see the notes after them.", "structure": {"cell": {"a": 13.11, "b": 5.213, "c": 4.961}, "sites": [["Sr", "2a", 0, 0.1319, 0], ["Ga", "4b", 0.1172, 0.6696, 0.4585], ["Ga", "4b", 0.2486, 0.1816, 0.4442], ["O", "2a", 0, 0.8133, 0.3396], ["O", "4b", 0.1253, 0.7394, 0.8201], ["O", "4b", 0.1277, 0.3323, 0.3628], ["O", "4b", 0.2316, 0.8429, 0.317]], "relaxed_in": "r²SCAN", "starting_structure": "a calculated one from the Alexandria database"}, "values": {"net_doping_per_cm3": [1e+18, 1e+19, 1e+20, 1e+21], "seebeck_coefficient_microvolt_per_K": {"300 K": [-362, -176, -51, null], "600 K": [-453, -259, -97, null], "900 K": [-507, -311, -135, null]}, "seebeck_coefficient_with_scattering_by_density_of_states_microvolt_per_K": {"300 K": [-316, -137, -32, null], "600 K": [-405, -214, -64, null], "900 K": [-457, -262, -94, null]}, "seebeck_coefficient_by_axis_microvolt_per_K": {"a": {"300 K": [-362, -176, -52, null], "600 K": [-453, -259, -97, null], "900 K": [-507, -311, -136, null]}, "b": {"300 K": [-362, -176, -51, null], "600 K": [-453, -259, -97, null], "900 K": [-507, -311, -134, null]}, "c": {"300 K": [-362, -176, -51, null], "600 K": [-453, -259, -97, null], "900 K": [-506, -311, -134, null]}}, "conductivity_over_relaxation_time_1e18_per_ohm_m_s": {"300 K": [0.077, 0.76, 7.2, null], "600 K": [0.074, 0.74, 7.1, null], "900 K": [0.072, 0.72, 6.9, null]}, "conductivity_over_relaxation_time_by_axis_1e18_per_ohm_m_s": {"a": {"300 K": [0.076, 0.75, 7.1, null], "600 K": [0.074, 0.74, 7.0, null], "900 K": [0.072, 0.72, 6.9, null]}, "b": {"300 K": [0.076, 0.76, 7.1, null], "600 K": [0.074, 0.74, 7.0, null], "900 K": [0.072, 0.72, 6.9, null]}, "c": {"300 K": [0.078, 0.77, 7.2, null], "600 K": [0.075, 0.75, 7.1, null], "900 K": [0.073, 0.73, 7.0, null]}}, "fermi_level_above_the_conduction_band_bottom_eV": {"300 K": [-0.04, 0.03, 0.21, null], "600 K": [-0.14, -0.01, 0.2, null], "900 K": [-0.26, -0.08, 0.18, null]}, "conductivity_mass_in_electron_masses": {"300 K": [0.37, 0.37, 0.39, null], "600 K": [0.38, 0.38, 0.4, null], "900 K": [0.39, 0.39, 0.41, null]}, "seebeck_mass_in_electron_masses": {"300 K": [0.36, 0.36, 0.37, null], "600 K": [0.36, 0.37, 0.37, null], "900 K": [0.37, 0.37, 0.38, null]}, "highest_power_factor_over_relaxation_time_1e10_W_per_m_K2_s": {"300 K": 2.5, "600 K": 6.9, "900 K": 13}, "doping_at_that_power_factor_per_cm3": {"300 K": 2e+19, "600 K": 6e+19, "900 K": 1e+20}, "seebeck_coefficient_at_that_power_factor_microvolt_per_K": {"300 K": -129, "600 K": -131, "900 K": -132}, "gap_of_these_bands_eV": 4.45}, "ground_state": {"method": "r²SCAN", "program": "dft", "energy_above_hull_meV_per_atom": 67, "magnetic_order": "none"}, "notes_on_the_results": {"notes": ["The bands are r²SCAN's, corrected by a fit to HSE06's own levels at 36 k-points. Near the edges the fit misses a point that is left out of it by about 3 meV, on average.", "The bands have a gap of 4.45 eV, against a gap of 3.36 eV in r²SCAN with spin–orbit coupling.", "The sums count the calculated bands' states within 1.2 eV of the band edges, with BoltzTraP2's limit on the Fermi function's argument (fd._FD_XMAX) set to 60. For the second set, our script finds the mean squared velocity at each energy in bins of 0.005 meV, on up to eight randomly shifted k-meshes.", "BoltzTraP2 interpolated the bands from 486 k-points that symmetry leaves distinct, and misses further points near the edges by about 1 meV. The crystal's lattice planes lie up to 13.1 Å apart, so each k-point near a band edge was put on a line of 16 across the zone, at right angles to those planes. As a check, the sums were repeated with lines of half as many, and with a Fourier series that is smoother from one line to the next, each time with other random shifts. That changes the given tables of Seebeck coefficients and conductivities by 2% or less, with a coefficient's size taken as at least 86 μV/K and at most 500.", "A null Seebeck coefficient at one doping is where the Fermi level would lie over 0.5 eV beyond the gap, which wasn't calculated.", "The remaining notes are on the crystal's structure and ground state.", "Another structure of this formula, a measured one (COD 2002229) in space group C2/c, lies 63 meV per atom below the crystal."]}, "run_times": {"this_property": ["r²SCAN+SOC single point with band energies, 5 runs (24 atoms, 32 k-points): from 25 s (bands at 6 k-points) to 50 s (bands at 32 k-points) on 16 vCPUs (AMD EPYC), summing to 3.4 min.", "Gaussian-process model of a hybrid's correction to the bands, 3 runs: 1 to 2 s each on 4 vCPUs (AMD EPYC), summing to 4 s.", "HSE06+SOC single point with band energies, 4 runs (24 atoms, 12 k-points, light settings): from 83 s (bands at 6 k-points) to 5.8 min (bands at 9 k-points) on 32 vCPUs, summing to 11 min.", "r²SCAN+SOC single point with band energies, 5 runs (24 atoms, 32 k-points): from 93 s (bands at 75 k-points) to 2.9 min (bands at 74 k-points) on 16 vCPUs (Intel Xeon), summing to 10 min.", "BoltzTraP2, band interpolation and Boltzmann transport, 3 runs (24 atoms, 36 bands): from 37 s (264 irreducible k-points) to 56 s (486 irreducible k-points) on 4 vCPUs (AMD EPYC), summing to 2.4 min.", "Together these used 9.8 vCPU-hours."]}}